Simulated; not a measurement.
{"formula": "Sc2NiAg", "space_group": "P4/mmm", "property": "orbital make-up of the electronic states", "method": {"name": "r²SCAN, with Löwdin's projections of the states", "program": "our DFT code", "known_error": "In our tests on 61 crystals, our DFT code and VASP agreed within 0.05 eV on a centre and 1 point on a share nine times in ten, but another choice of orbitals often changes a share by 10 to 60% of itself, and typically moves a centre by 0.1 eV, or by 0.3 for an early metal's d and 0.7 for a metal's p."}, "notes": ["Our DFT code projects the states on free atoms' orbitals, made orthogonal by Löwdin's method, and our own script averages over energy, so counts and shares are approximate.", "A shell's centre is the mean energy of the middle 80% of its filled states, over all its element's atoms, and its marks are the means around their 10% and 90% points. Its count includes its share of the bonds, so a formally empty shell has one too.", "Energies are from the Fermi level, and states are counted down to −12 eV, or −17 for Sc 3d. A shell may have gaps between its marks, so its centre is a mean and needn't be a level. Weight in a distant band can pull a mark far out, and the centre too.", "Densities of states are of both spins, and are converged to about 5%, except beside narrow peaks and in dips. Those at the Fermi level are averaged over about 0.1 eV, so beside a steep edge they take in its tail.", "The rest of the states lies in shells that aren't named, such as most elements' outer s, or in no orbital, as between the atoms. Most metals' empty p shells aren't projected on, so their neighbours' counts and shares take in part of that weight.", "The d shell of Sc is wide enough to take in part of the neighbours' states, so its weight in the filled states and at the Fermi level can be too high."], "structure": {"cell": {"a": 3.207, "c": 6.895}, "sites": [["Sc", "2g", 0, 0, 0.2221], ["Ni", "1c", 0.5, 0.5, 0], ["Ag", "1d", 0.5, 0.5, 0.5]], "relaxed_in": "r²SCAN", "starting_structure": "a calculated one from the Alexandria database"}, "values": {"filled_shells": {"Sc 3d": {"electrons_per_atom": 1.9, "centre_eV": -1.94, "lower_mark_eV": -4.5, "upper_mark_eV": -0.3}, "Ni 3d": {"electrons_per_atom": 8.9, "centre_eV": -2.13, "lower_mark_eV": -2.7, "upper_mark_eV": -1.2}, "Ag 4d": {"electrons_per_atom": 9.7, "centre_eV": -5.37, "lower_mark_eV": -5.9, "upper_mark_eV": -4.6}}, "states_at_the_fermi_level_per_eV_per_atom": 0.72, "mean_states_per_eV_per_atom_in_ranges_from_the_fermi_level": {"−1.5 to 0 eV": 0.58, "−0.3 to 0 eV": 0.73, "0 to 0.3 eV": 0.71, "0 to 1.5 eV": 1.01}, "shares_at_the_fermi_level_percent": {"Sc 3d": 53, "Ni 3d": 17, "Ag 4d": 2, "the rest": 28}, "states_at_the_fermi_level_per_eV_per_atom_of_its_element": {"Sc 3d": 0.77, "Ni 3d": 0.49, "Ag 4d": 0.065}}, "ground_state": {"method": "r²SCAN", "program": "our DFT code", "energy_above_hull_meV_per_atom": 2, "magnetic_order": "none"}, "notes_on_the_results": {"notes": ["Within 1.5 eV of the Fermi level the density of states, per eV and atom and averaged over about 0.1 eV, is highest (2.08) at +0.95 eV. It stays above half of that from +0.68 to +1.13 eV. Within 1.5 eV of the Fermi level it is lowest (0.27) at −1.10 eV."]}, "run_times": {"this_property": ["Our DFT code, r²SCAN single point with density of states (4 atoms, 605 k-points, 4,000-point k-mesh for the density of states): 20 s on 4 vCPUs (AMD EPYC)."]}}